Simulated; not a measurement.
{"formula": "CaY5In3", "space_group": "P6_3/mcm", "property": "Bader charges", "method": {"name": "r²SCAN, with Bader's analysis of the density", "program": "our DFT code", "known_error": "In our tests on over 100 crystals, our DFT code's and VASP's mean charges of an element differed by 0.01 e in the median, and by about 0.3 e at most, in perchlorates, where our DFT code's match a calculation with all the electrons."}, "notes": ["Sites are numbered by element in the order of the structure's list, and are given only where an element's atoms differ by 0.05 e or more.", "A Bader charge is not an oxidation state: in a salt it's usually smaller, and in an alloy it also counts how the atoms share the space.", "Our own script averages the atoms' charges, and gives any maximum of the density on a bond between two like atoms of a non-metal or metalloid to those atoms.", "Electrons between the atoms, as in an electride, count as an atom's unless the density has a maximum there.", "The remaining notes are on the crystal's structure and ground state.", "r²SCAN can give a metal moments that are too large, or that the real one lacks, and can choose the wrong order."], "caution": "The crystal's structure or ground state is in some doubt; see the notes after the results.", "values": {"mean_charges_e": {"Ca": 1.19, "Y": 1.24, "In": -2.46}, "charges_of_unlike_sites_e": {"Y1": 1.15, "Y2": 1.29}, "mean_basin_volumes_Å3": {"Ca": 16.4, "Y": 20.8, "In": 45.8}}, "structure": {"cell": {"a": 9.345, "c": 6.812}, "sites": [["Ca", "2b", 0, 0, 0], ["Y", "4d", "1/3", "2/3", 0], ["Y", "6g", 0.3305, 0, 0.25], ["In", "6g", 0.6623, 0, 0.25]], "relaxed_in": "r²SCAN", "starting_structure": "a calculated one from the Open Quantum Materials Database"}, "ground_state": {"method": "r²SCAN", "program": "our DFT code", "energy_above_hull_meV_per_atom": 0, "magnetic_order": "ferromagnetic", "kind_of_order_is_decided_in_this_method": false}, "notes_on_the_results": {"notes": ["The remaining notes are on the crystal's structure and ground state.", "The magnetic order is undecided, since the lowest states are too close to rank with confidence.", "A distortion to a lower symmetry shifts atoms by up to 0.06 Å, which is averaged out in the structure that is given."]}, "run_times": {"this_property": ["Our DFT code, r²SCAN single point with Bader charges (36 atoms, 144 k-points, spin-polarised): 5.0 min on 16 vCPUs (AMD EPYC)."]}}